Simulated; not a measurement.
{"formula": "La2Ta3O8S2", "space_group": "Pnnm", "property": "point defect", "of": {"defect": "N on O's site", "site": ["O", "4g", 0.1332, 0.554, 0]}, "method": {"name": "HSE06 supercell at one k-point, with the atoms held where r²SCAN left them after a search in PBEsol, and corrected for its size", "program": "VASP 6.6.1, with our DFT code for the band gap and the permittivities, and pydefect 0.10.1 for the correction"}, "notes": ["Charges from +1 to −1 were calculated, in a supercell of 120 atoms whose images lie 12.5 Å apart. There, at one mean-value k-point, away from Γ, VASP relaxed eleven defect structures with PBEsol, and then, with r²SCAN, the best at each charge that the defect held. A relaxation stops, often at its first step in the second functional, once it is predicted to gain under 4 meV more in the first or 8 meV in the second, and that gain is counted. One that runs out of steps may have up to 50 meV left. The size correction (after Kumagai and Oba) uses a static permittivity of 17 to 29 by axis. Of three sites it is on the one that is lowest at a charge of −1, by 0.16 and 0.37 eV in PBEsol. Its other charges were started only there, and on another site its levels may differ. Of the five sites that O has, only three were calculated.", "Only the nearest neighbours are listed, so longer bonds may be left out.", "The remaining notes are on the crystal's structure and ground state.", "The gap in r²SCAN is typically 20 to 30% too narrow, by our tests."], "caution": "Some of these results are doubtful; see the notes after them.", "values": {"host_band_gap_eV": 1.8, "stable_charges": null, "transition_levels": [{"charges": "0/-1", "above_valence_band_eV": null, "below_conduction_band_eV": null}]}, "structure": {"cell": {"a": 9.893, "b": 11.83, "c": 7.657}, "sites": [["La", "4g", 0.2055, 0.3353, 0], ["La", "4g", 0.2713, 0.8449, 0], ["Ta", "4e", 0, 0, 0.287], ["Ta", "8h", 0.1365, 0.5809, 0.2502], ["O", "4g", 0.1332, 0.554, 0], ["O", "4g", 0.3493, 0.0498, 0], ["O", "8h", 0.0558, 0.3976, 0.2559], ["O", "8h", 0.1969, 0.9756, 0.2656], ["O", "8h", 0.2129, 0.7226, 0.25], ["S", "4g", 0.0195, 0.1327, 0], ["S", "4g", 0.4822, 0.6536, 0]], "relaxed_in": "r²SCAN", "starting_structure": "a calculated one from the Materials Project"}, "ground_state": {"method": "r²SCAN", "program": "our DFT code", "energy_above_hull_meV_per_atom": 0, "magnetic_order": "none"}, "notes_on_the_results": {"notes": ["VASP then ran HSE06 on four of the defect's structures and on the perfect cell, with the atoms held. Those are the states that were stable in r²SCAN or might become so, and the hybrid hasn't tested any other charge. The valence-band top is the perfect cell's highest level, moved by r²SCAN's step from its k-point to the true top, and the gap of 1.8 eV is HSE06's by our DFT code. These values leave out spin–orbit coupling, which narrows the ground state's gap by 0.02 eV.", "The study in r²SCAN has these doubts. A hole traps itself beside it by 0.66 eV, and in the perfect crystal by at least 0.54 eV, so the defect hardly binds it, and the energy and levels at a charge of 0 aren't counted. The hybrid ran only on its structures, so a level beside a charge of 0 isn't settled here either.", "A charge of +1 isn't counted, since its last carriers may belong to the host, and stay near the defect only in so small a cell. But it may be a real state of the defect.", "As the Fermi level rises through the gap, the defect's charge seems to go from +1 to 0, then −1. (+1/0) isn't settled, and came out 0.16 eV above the valence-band top and 1.64 eV below the conduction-band bottom. (0/−1) isn't settled, and came out 0.57 eV above the valence-band top and 1.23 eV below the conduction-band bottom.", "Counting from the valence-band top, the study from r²SCAN's energies, in the same gap, has (0/−1) at 0.66 eV. That study's energy at a charge of 0 isn't plain r²SCAN's, whose self-interaction tends to spread a carrier. The trapped hole's energy is taken from its orbital, as calculated in the same structure without that carrier. Not all of that study's levels are settled.", "At a charge of −1, it has 2 Ta at 1.90 Å, where O had 2 Ta at 1.94 Å. At a charge of 0, with one unpaired electron and 87% of the atoms' spin on two Ta, it has 2 Ta at 1.90 Å, where O had 2 Ta at 1.94 Å. At a charge of +1, it has 2 Ta at 1.90 Å, where O had 2 Ta at 1.94 Å.", "With self-interaction taken out, the study in r²SCAN traps a hole 0.66 eV from the valence-band top, at a charge of 0. Methods can differ by half an eV or more on such a carrier, even on one structure.", "No starting structure put a second hole into the first one's distortion, so a state with two may lie lower than any here, which would deepen its level or add one."], "on_the_method": {"known_error": "Only two deep acceptors' levels were checked, which were 0.06 and 0.13 eV deeper than measured."}}, "run_times": {"this_property": ["Our DFT code, r²SCAN single point (60 atoms, 12 k-points): 35 s on 4 vCPUs (AMD EPYC).", "Our DFT code, HSE06 single point with band energies (60 atoms, 12 k-points, bands at 2 k-points): 12 min on 32 vCPUs (AMD EPYC).", "Our DFT code, r²SCAN single point with band energies (60 atoms, 24 k-points, bands at 4 k-points): 19 s on 16 vCPUs (AMD EPYC).", "Our DFT code, r²SCAN DFPT Γ-point phonons, permittivity and Born charges with their ground state (60 atoms, 24 k-points, further k-points of its own for the field's response): 13 min on 16 vCPUs (Intel Xeon).", "pydefect, finite-size charge corrections, 24 runs: 2 to 5 s each on 4 vCPUs, summing to 70 s.", "Its runs, timed or not, include those on the perfect crystal, and the semilocal search for the defect's structures."]}}